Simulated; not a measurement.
{"formula": "Sn3S2Cl2", "space_group": "C2/m", "property": "spin–orbit splittings at the band edges", "method": {"name": "r²SCAN with spin–orbit coupling", "program": "dft", "known_error": "In our tests on 11 semiconductors with no atom heavier than tellurium, r²SCAN's split-off energies were typically 5% under the measured ones (in Carrier and Wei, arXiv:cond-mat/0403409), while its gaps are usually too narrow, and its spin splittings have had only one test against measurement (Sakano et al., arXiv:1205.3005)."}, "notes": ["The bands, and so the gap, were made self-consistent with spin–orbit coupling, with no atom moved.", "The crystal has an inversion, which with time reversal keeps every level twofold, so no band's spins are split.", "Coordinates of k are in the reciprocal axes of the conventional cell."], "caution": "The crystal's structure or ground state is in some doubt; see the notes after the results.", "values": {"r²SCAN_gap_without_the_coupling_eV": 1.05, "r²SCAN_gap_with_the_coupling_eV": 1.02, "valence_top_at": "near k = (0.78, 0.01, 0.06)", "conduction_bottom_at": "zone-boundary point k = (1, 0, −0.5)", "valence_spin_splitting_meV": 0, "valence_spin_splitting_coefficient_α_eV_Å": 0, "conduction_spin_splitting_meV": 0, "conduction_spin_splitting_coefficient_α_eV_Å": 0}, "structure": {"cell": {"a": 15.612, "b": 4.011, "c": 6.166, "beta": 103.43}, "sites": [["Sn", "2a", 0, 0, 0], ["Sn", "4i", 0.2459, 0, 0.7684], ["S", "4i", 0.1607, 0, 0.3441], ["Cl", "4i", 0.4216, 0, 0.2132]], "relaxed_in": "r²SCAN+rVV10", "starting_structure": "a calculated one from the Alexandria database"}, "ground_state": {"method": "r²SCAN+rVV10", "program": "dft", "energy_above_hull_meV_per_atom": 55, "magnetic_order": "none"}, "notes_on_the_results": {"notes": ["Without the coupling, neither edge is a threefold level that lies clear of the other bands, so no split-off energy is given.", "The remaining notes are on the crystal's structure and ground state.", "At its size, the gap in r²SCAN+rVV10 is typically 20 to 40% too narrow, by our tests, and can be under half the real one."]}, "run_times": {"this_property": ["r²SCAN single point, 2 runs (7 atoms): 10 s (64 k-points) and 18 s (200 k-points) on 4 vCPUs (Intel Xeon).", "r²SCAN single point with band energies, 3 runs (7 atoms, 64 k-points): from 12 s (bands at 11 k-points) to 29 s (bands at 108 k-points) on 4 vCPUs (Intel Xeon), summing to 58 s.", "r²SCAN+SOC single point with band energies (7 atoms, 64 k-points, with a search for the band edges over many further k-points): 9 s on 16 vCPUs (AMD EPYC).", "Together these used 8.1 vCPU-minutes."]}}